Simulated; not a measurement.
{"material": "amorphous Si₆₇P₂₀Zr₁₃ oxide", "nominal_atomic_percent": {"O": 67.74, "P": 6.45, "Si": 21.61, "Zr": 4.19}, "how_its_cells_were_made": "The learned potential PET-MAD-S 1.6 cooled 6 melts of about 99 atoms (starting temperature 4000 to 4500 K) at 88 to 99 K/ps, with its pressure corrected to DFT's, to 45% of their starting temperature, and then to 300 K in a few ps. VASP, in r²SCAN+rVV10 without spin, then relaxed each glass's atoms and volume at 0 K. Springs kept the hot anions from pairing. So fast a quench leaves more disorder than a real glass has, and the composition may really crystallise or unmix.", "cells": 6, "density": {"method": "The volume that VASP's r²SCAN+rVV10 gave after the learned potential's quench.", "known_error": "It was 4% from the measured density (root mean square) in 45 oxide glasses and dense films.", "g_per_cm3": 2.65}, "thermal_conductivity": {"method": "Calculated by the harmonic theory of Allen and Feldman, in r²SCAN+rVV10 without spin, by our plane-wave PAW DFT code. That relaxed each cell's atoms again at its volume, to 0.003 eV/Å, and found its force constants by perturbation theory, at 500 eV and Γ. They were interpolated to 4×4×4 wavevectors, with the long-ranged forces of the Born charges. A mode's diffusivity sums its couplings to the others by the heat flux, and we gave that sum's delta function a Gaussian's standard deviation of 1.4 to 1.5 meV, which is four spacings of the lower half of the modes. The modes have Bose–Einstein statistics, and the structure is frozen at every temperature. Anharmonicity, the long free paths of sound waves, any electrons' heat and a film's interfaces are left out.", "known_error": "It usually reads low, and it failed its check on films. For about 55 bulk oxide glasses at room temperature, it gave a median 0.8 of the measured value, and 0.65 to 1.1 for eight in ten. About a quarter of those were measured as diffusivities, which we multiplied by our own heat capacities. For 19 oxide and nitride films the median was 0.8 too, but that range was 0.5 to 1.6, and it predicted the changes between one laboratory's films no better than assuming none. In–Zn and In–Ga–Zn oxides read 0.45 to 0.75, and no oxide of Hf or Zr could be checked. Other temperatures are nearly unchecked, and the cold values can be much lower still, as Si₃N₄'s was at 100 K.", "numerical_tests": "In tests on three to fourteen oxide cells each, other k-points, a higher cutoff or HSE06 moved the value at 300 K by under 2%. Twice the atoms moved Al₂O₃'s by 2%, and SiO₂'s by −1 ± 8%. VASP's force constants, with our own sum, agreed within 3% in two cells.", "cautions": ["Some of these results are doubtful; see the notes after them."], "at_300_k_w_per_m_k": 0.781, "its_standard_error_over_the_cells": 0.02, "by_cell_at_300_k_w_per_m_k": {"1": 0.814, "2": 0.722, "3": 0.752, "4": 0.751, "5": 0.788, "6": 0.862}, "thermal_diffusivity_at_300_k_mm2_per_s": 0.441, "by_temperature_w_per_m_k": {"100 K": 0.417, "150 K": 0.561, "200 K": 0.659, "250 K": 0.729, "300 K": 0.781, "400 K": 0.856, "500 K": 0.904, "600 K": 0.936}, "notes_on_the_results": {"cautions": ["In cells 2 and 5, some interpolated modes away from Γ are imaginary, and are left out."]}}, "minimum_thermal_conductivity": {"method": "Cahill and Pohl's formula, for comparison, with the speeds of sound from Voigt's averages of VASP's r²SCAN+rVV10 elastic constants. For those a learned potential proposed how the ions follow a strain.", "known_error": "For about 75 oxides and nitrides, the value at 300 K was a median 1.0 times the measured one, and 0.7 to 1.6 for eight in ten. Such cells' Young's moduli average about a fifth under the measured ones, so the speeds are probably a tenth low.", "longitudinal_and_transverse_speeds_km_per_s": [5.51, 3.21], "at_300_k_w_per_m_k": 1.0, "at_high_temperature_w_per_m_k": 1.1}, "thermodynamics": {"method": "Our harmonic sums over the same r²SCAN+rVV10 modes of our DFT code, at constant volume.", "known_error": "They weren't checked against measurements. They leave out anharmonicity, expansion, the glass transition and the configurational entropy.", "heat_capacity_j_per_g_k": {"100 K": 0.25, "150 K": 0.384, "200 K": 0.496, "250 K": 0.59, "300 K": 0.668, "400 K": 0.786, "500 K": 0.867, "600 K": 0.923}, "vibrational_entropy_at_300_k_j_per_k_and_mole_of_atoms": 15.0, "zero_point_energy_mev_per_atom": 101.0}, "vibrations": {"method": "Our sums over the same harmonic r²SCAN+rVV10 modes and Allen–Feldman diffusivities of our DFT code, with the cells pooled. A participation ratio is 1 where all atoms share a mode's energy equally.", "known_error": "They weren't checked against measurements. In four cells of various glasses, VASP's wavenumbers agreed within about 5 cm⁻¹ (root mean square). So small a cell describes the lowest band poorly, and overstates a localised mode's participation ratio.", "columns": ["per cent of the modes", "their mean diffusivity in mm²/s", "per cent of the conductivity at 300 K", "their mean participation ratio at Γ", "per cent of the infrared intensity at Γ, by the Born charges of every cell"], "by_wavenumber_per_cm": {"0 to 100": [7.1, 0.828, 21.7, 0.44, 0.1], "100 to 200": [12.2, 0.659, 28.7, 0.47, 0.6], "200 to 300": [12.2, 0.485, 19.6, 0.43, 2.1], "300 to 400": [12.7, 0.342, 12.9, 0.44, 4.9], "400 to 500": [11.2, 0.263, 7.7, 0.42, 10.0], "500 to 600": [7.2, 0.2, 3.1, 0.33, 4.5], "600 to 700": [4.9, 0.201, 1.7, 0.3, 3.0], "700 to 800": [6.1, 0.204, 1.7, 0.24, 4.7], "800 to 900": [4.2, 0.109, 0.5, 0.17, 3.9], "900 to 1000": [4.4, 0.085, 0.3, 0.1, 18.6], "1000 to 1100": [8.1, 0.187, 0.9, 0.22, 31.1], "1100 to 1200": [6.3, 0.263, 0.8, 0.21, 11.3], "1200 to 1300": [2.8, 0.236, 0.2, 0.12, 4.6], "1300 to 1400": [0.5, 0.046, 0.0, 0.03, 0.7]}}, "dielectric_response": {"method": "Perturbation theory in r²SCAN+rVV10 by our DFT code, on a shifted 2×2×2 mesh, with the ions' part from the harmonic modes at Γ. One soft mode can dominate that part in a cell, so these are medians over every cell.", "known_error": "These weren't themselves checked against measurements. In 356 oxide cells both constants were a median 2% above those of a method in VASP, whose static constant erred by about 25% against measured oxides. That one was 1.6 to 1.8 times too high for five of nine films with much La or Zr, and only 0.4 to 0.6 of the four highest measured constants, those of Nb₂O₅, SrTa₂O₆, LaLuO₃ and a bismuth borate.", "electronic_dielectric_constant": 2.42, "static_dielectric_constant": 5.03, "mean_born_charges_e": {"O": -1.7, "P": 3.58, "Si": 3.37, "Zr": 4.54}}, "run_times": ["r²SCAN+rVV10 relaxation, perturbation theory with a field and Allen–Feldman sums in our DFT code, 6 runs (96 to 102 atoms): 322 to 483 s each on 16 vCPUs (AMD EPYC)."]}